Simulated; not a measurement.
{"formula": "Na3Ce3ThS8", "space_group": "R-3m", "property": "band gap", "method": {"name": "HSE06, without phonons or spin–orbit coupling", "program": "dft", "known_error": "We have no test on such magnets, and in our tests on 44 magnetic insulators of 3d metals HSE06 missed the measured gap by 0.7 eV on average."}, "notes": ["Spin–orbit coupling, which is left out, splits a partly filled f shell, and may change this gap markedly.", "Coordinates of k are in the reciprocal axes of the conventional cell.", "The remaining notes are on the crystal's structure and ground state.", "r²SCAN leaves the 4f electron of trivalent Ce at the Fermi level, which can make an insulator a metal. A partly filled 4f shell has several states in r²SCAN, and a calculation can end in one that is up to 0.1 eV per atom above the lowest.", "r²SCAN+rVV10 can choose the wrong magnetic order, or give one to a crystal that really has none."], "caution": "The crystal's structure or ground state is in some doubt; see the notes after the results.", "values": {"band_gap_eV": 3.02, "gap_type": "direct", "valence_top_at": "Γ", "conduction_bottom_at": "Γ", "least_direct_gap_eV": 3.02, "band_gap_with_spin_orbit_eV": null}, "structure": {"cell": {"a": 8.36, "c": 19.465}, "sites": [["Na", "9d", 0.5, 0, 0.5], ["Ce", "9e", 0.5, 0, 0], ["Th", "3a", 0, 0, 0], ["S", "6c", 0, 0, 0.2546], ["S", "18h", 0.162, 0.838, 0.0769]], "relaxed_in": "r²SCAN+rVV10", "starting_structure": "a calculated one from the Alexandria database"}, "ground_state": {"method": "r²SCAN+rVV10", "program": "dft", "energy_above_hull_meV_per_atom": 43, "band_gap_eV": 0.91, "band_gap_with_spin_orbit_eV": 0.85, "magnetic_order": "ferrimagnetic", "kind_of_order_is_decided_in_this_method": false}, "notes_on_the_results": {"notes": ["Both edges belong to the majority spin.", "The valence bands are as high at the zone-boundary point k = (0, 0, 1.5), to within 0.01 eV.", "HSE06 with spin–orbit coupling isn't set up here for magnets. The change that the coupling makes in r²SCAN+rVV10 would leave a gap of 2.96 eV, but what it does to this partly filled shell there needn't hold in HSE06.", "The remaining notes are on the crystal's structure and ground state.", "The magnetic order is undecided, since the lowest states are too close to rank with confidence.", "The magnetic order is in doubt, since the runs that ranked the orders may have filled the orbitals differently."]}, "run_times": {"this_property": ["HSE06 single point with band energies (15 atoms, 3×3×3 k-mesh, bands at 8 k-points, spin-polarised): 11 min on 16 vCPUs (Intel Xeon)."]}}